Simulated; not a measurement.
{"formula": "Y3Au2", "space_group": "P4/mbm", "property": "optical response and colour of a metal", "method": {"name": "r²SCAN", "program": "dft", "known_error": "In our tests on 21 metals, its reflectance near 633 nm missed the measured one by 4 percentage points in the median, but by 19 to 28 in copper, TiN and AuAl₂, and in an earlier test by 38 in VN."}, "notes": ["The spectrum is that of independent particles, without local fields or spin–orbit coupling. The free electrons' damping isn't calculated, but taken as 0.1 eV. The transitions between bands are smeared by 0.1 eV, and their lifetimes, which would smooth peaks and dips, are left out.", "A reflectance is a flat surface's at normal incidence, and the colour is that of its mirror reflection in daylight. They and ε are means over polarisations. The film is free-standing and has that mean ε, and the sunlight is AM1.5G. The sphere is far smaller than the wavelength, and a value for a range is a mean over photon energy.", "r²SCAN puts the filled d bands of Au too high, so any transitions from them begin too low, in a true metal by some tenths of an eV.", "The lowest plasmon is taken as the first energy at which ε₁ rises through zero with an ε₂ under 2, or under 5 if that zero is sharp. The strongest peak of energy loss can lie far higher."], "values": {"unscreened_plasma_energy_of_free_electrons_eV": 2.17, "least_unscreened_plasma_energy_over_polarisations_eV": 1.94, "polarisation_of_plasmon_and_onset": "along c", "lowest_plasmon_eV": 3.29, "interband_onset_eV": null, "width_of_clear_window_above_plasmon_eV": 0.0, "reflectance_percent": {"450 nm": 53, "550 nm": 63, "633 nm": 65, "650 nm": 66}, "permittivity_at_633_nm": {"ε1": -9.8, "ε2": 14}, "interband_ε2": {"0.5 eV": 67, "0.75 eV": 48, "1 eV": 49, "1.25 eV": 40, "1.5 eV": 28, "2 eV": 13, "3 eV": 4.5, "5 eV": 6.4}, "plasmonic_quality_−ε1/ε2_at_633_nm": 0.71, "colour_CIELAB": {"L*": 83, "a*": -2, "b*": 8, "C*": 8}, "sunlight_absorbed_by_an_opaque_piece_percent": 37, "daylight_through_a_10_nm_film_percent": 36, "width_of_hyperbolic_range_eV": 0.0, "absorption_of_a_small_sphere_in_water_um2_per_um3": {"400 to 700 nm": 34, "700 to 1350 nm": 4.2}, "mean_interband_ε2_from_800_to_2500_nm": 45}, "structure": {"cell": {"a": 8.122, "c": 3.829}, "sites": [["Y", "2a", 0, 0, 0], ["Y", "4h", 0.1613, 0.6613, 0.5], ["Au", "4g", 0.3656, 0.8656, 0]], "relaxed_in": "r²SCAN", "starting_structure": "a measured one from the Crystallography Open Database"}, "ground_state": {"method": "r²SCAN", "program": "dft", "energy_above_hull_meV_per_atom": 48, "magnetic_order": "none"}, "notes_on_the_results": {"notes": ["The free electrons' plasma energy is 2.17 eV (1.9 across c and 2.6 along c). The plasmon is given for light polarised along c, where the crystal conducts best. That polarisation's ε₁ first rises through zero at 0.66 eV, but with an ε₂ of 55 that is too damped to count as a plasmon. The lowest zero that is sharp, or has little loss, is the plasmon at 3.29 eV. By axis, the lowest plasmons are: none under 8 eV (a zero at 0.43 eV is too damped) across c and 3.29 eV (a zero at 0.66 eV is too damped) along c.", "Up to 8 eV, the mean ε₂ of the transitions between bands has a local peak of 8.9 at 6.1 eV. For light polarised along c, the ε₂ of the transitions between bands is already over 1 at 0.3 eV, the lowest energy that is looked at, so no onset is given. It is over 1 at the plasmon, so no clear window, in which it would stay under 1, opens there.", "At 633 nm, depending on the polarisation, it reflects 64% across c and 67% along c, a contrast of 3 points.", "Between 0.5 and 5 eV, a small sphere of it in water absorbs with its most prominent peak at 3.00 eV, where its cross-section for each volume is 68 μm² per μm³ and ε is −2.6 + 3.5i for the polarisation that absorbs most. The sphere's plasmon needs ε₁ near −3.5 and a small ε₂.", "From 5.22 eV to 6.13 eV, ε₁ is negative for one polarisation and positive for another, and that is the widest of several such stretches. But to count as hyperbolic it has to be larger in size than ε₂ in both, and no such range is 0.05 eV wide. Within that stretch it comes nearest at 5.84 eV, where ε is 3.3 + 7.8i across c and −0.76 + 5.5i along c."]}, "run_times": {"this_property": ["r²SCAN single point with independent-particle optics (10 atoms, 224 k-points, 100 empty bands): 17 min on 4 vCPUs (AMD EPYC)."]}}